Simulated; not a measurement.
{"formula": "Cs3GdF6", "space_group": "I4/m", "property": "relaxed structure and formation energy", "method": {"name": "r²SCAN", "program": "dft", "known_error": "On oxides and halides in our tests, it missed measured formation enthalpies by 0.07 eV per atom and volumes by 1% on average. Its competing phases and elements may have used any of our builds. Put on one zero, their energies agreed within 0.13 meV per atom in nine of ten, but about one magnetic run in fifty ended in another state."}, "notes": ["A learned potential took the relaxation's first steps, and DFT finished it. No distortion of lower symmetry was looked for, except any that an order of spins or orbitals brings, so the crystal may be unstable against one.", "The hull is built from a list of measured and predicted phases of these elements, in the same method. Most of those were relaxed by a learned potential and then loosely by DFT, which in a few left the potential's cell as it was.", "A label such as Cs1 counts that element's sites, in the structure's order.", "The formation energy is relative to bcc Cs, ferromagnetic hcp Gd and F₂ molecules.", "The gap of a halide in r²SCAN is typically 25 to 35% too narrow, by our tests.", "r²SCAN can choose the wrong magnetic order, or give one to a crystal that really has none."], "caution": "Some of these results are doubtful; see the notes after them.", "structure": {"cell": {"a": 6.878, "c": 10.176}, "sites": [["Cs", "2a", 0, 0, 0], ["Cs", "4d", 0, 0.5, 0.25], ["Gd", "2b", 0, 0, 0.5], ["F", "4e", 0, 0, 0.2815], ["F", "8h", 0.2051, 0.3696, 0]], "relaxed_in": "r²SCAN", "before_relaxation": {"source": "a calculated one from the Alexandria database", "space_group": "I4/m", "cell": {"a": 6.998, "c": 10.25}, "sites": [["Cs", "2a", 0, 0, 0], ["Cs", "4d", 0, 0.5, 0.25], ["Gd", "2b", 0, 0, 0.5], ["F", "4e", 0, 0, 0.2813], ["F", "8h", 0.2086, 0.3674, 0]]}}, "values": {"formation_energy_eV_per_atom": -3.51, "energy_above_hull_meV_per_atom": 9, "cohesive_energy_eV_per_atom": 4.64, "band_gap_eV": 6.06, "gap_is_direct": false, "least_direct_gap_eV": 6.07, "density_g_per_cm3": 4.62, "volume_Å3_per_atom": 24.07, "magnetic_order": "ferromagnetic", "kind_of_order_is_decided_in_this_method": false, "net_moment_μB_per_formula_unit": 7.0, "dimensions_of_bonding": 3, "is_polar": false, "nearest_neighbours_Å": {"Gd–F": 2.22, "Cs–F": 2.87}, "neighbours": {"Cs1": "6 F (2 at 2.87 and 4 at 2.91 Å) [CsF₆ octahedron]", "Cs2": "8 F (4 at 3.04 and 4 at 3.45 Å) [4 more F at 4.13 Å]", "Gd": "6 F at 2.22 Å [GdF₆ octahedron]", "F1": "1 Gd at 2.22 Å and 5 Cs (1 at 2.87 and 4 at 3.45 Å)", "F2": "1 Gd at 2.22 Å and 3 Cs (1 at 2.91 and 2 at 3.04 Å)"}, "lowest_mixture_of_other_formulas": [{"formula": "Cs2GdF5", "space_group": "Pnma", "share_of_atoms": 0.8, "formation_energy_eV_per_atom": -3.685, "structure_is_by_analogy": true}, {"formula": "CsF", "space_group": "Fm-3m", "share_of_atoms": 0.2, "formation_energy_eV_per_atom": -2.856, "structure_is_from": "the Materials Project"}], "energy_above_that_mixture_meV_per_atom": 9}, "notes_on_the_results": {"notes": ["The lowest orders that were compared lie within 1 meV per magnetic atom of each other, so in this method the crystal would order only below about 10 K, if at all, unless other pairs of spins couple more strongly.", "Another structure of this formula, one built by analogy in space group P2_1/c, lies 7 meV per atom below the crystal. That structure has a formation energy of −3.517 eV per atom and 24.3 Å³ per atom, and is listed with 20 atoms in its primitive cell. On its own mesh of k-points, that structure's gap is 6.2 eV in r²SCAN (a full calculation may find another magnetic order, and a gap that differs by about 1 eV).", "The magnetic order is undecided, since the lowest states are too close to rank with confidence.", "The gap depends on the order: in r²SCAN and on the same k-points, another state, with opposed spins and no net moment, has a gap that is 0.06 eV wider.", "The band gap is indirect, from the zone-boundary point k = (0, 0, 1) to Γ. Both edges of the gap belong to the majority spin. The least direct gap within one spin lies at Γ. Here k is in the reciprocal axes of the conventional cell."]}, "run_times": {"relaxation_and_ground_state": ["The learned potential PET-OMat, first guess at the structure, which DFT may not use (10 atoms): 8 s on 4 vCPUs (AMD EPYC).", "r²SCAN single point, 7 runs (spin-polarised): from 6 s (10 atoms, 32 k-points, light settings) to 34 s (10 atoms, 200 k-points) on 4 vCPUs, summing to 97 s.", "r²SCAN single point, 3 runs (spin-polarised): from 7 s (10 atoms, 6×6×6 k-mesh) to 18 s (20 atoms, 108 k-points) on 16 vCPUs (AMD EPYC), summing to 33 s.", "r²SCAN relaxation (10 atoms, 4×4×4 k-mesh, spin-polarised, 5 steps): 9 s on 16 vCPUs (AMD EPYC).", "r²SCAN single point with band energies, 2 runs (10 atoms, 6×6×6 k-mesh, spin-polarised): 6 s (bands at 11 k-points) and 22 s (bands at 42 k-points) on 16 vCPUs (AMD EPYC).", "Together these used 26 vCPU-minutes."]}}